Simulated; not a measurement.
{"formula": "C11H8N2S", "space_group": "P2_1", "property": "relaxed structure and formation energy", "method": {"name": "r²SCAN+rVV10", "program": "dft", "known_error": "On molecular and organic crystals with hydrogen in our tests, none with a Hubbard U, it put 14 formation energies 0.1 eV per atom below their measured enthalpies, and made volumes 5% too small, on average. Its competing phases and elements may have used any of our builds. Put on one zero, their energies agreed within 0.13 meV per atom in nine of ten, but about one magnetic run in fifty ended in another state."}, "notes": ["The hull is built from a list of measured and predicted phases of these elements, in the same method. Most of those were relaxed by a learned potential and then loosely by DFT, which in a few left the potential's cell as it was.", "The formation energy leaves out zero-point energy, which matters with so much hydrogen.", "The cohesive energy is relative to free atoms, and not to free molecules.", "An organic compound can lie far above the hull and still keep, since its bonds change only over high barriers.", "The groups are judged by their atoms' distances, and leave out bonds to metals.", "A label such as C1 counts that element's sites, in the structure's order.", "The formation energy is relative to graphite, H₂ molecules, N₂ molecules and orthorhombic S₈.", "Our list of phases has no other structure of this formula, so none was compared.", "In a crystal of molecules, the gap in r²SCAN+rVV10 was typically 35 to 45% narrower than by G₀W₀ in our tests."], "structure": {"cell": {"a": 6.413, "b": 7.045, "c": 10.271, "beta": 105.92}, "sites": [["C", "2a", 0.0027, 0, 0.0021], ["C", "2a", 0.0059, 0.9775, 0.698], ["C", "2a", 0.0449, 0.9829, 0.1411], ["C", "2a", 0.1647, 0.9386, 0.9452], ["C", "2a", 0.2084, 0.4303, 0.3247], ["C", "2a", 0.2213, 0.6106, 0.5159], ["C", "2a", 0.2429, 0.9092, 0.2214], ["C", "2a", 0.338, 0.5083, 0.447], ["C", "2a", 0.366, 0.8678, 0.0239], ["C", "2a", 0.4052, 0.8531, 0.1648], ["C", "2a", 0.4827, 0.827, 0.928], ["H", "2a", 0.0774, 0.5273, 0.8102], ["H", "2a", 0.1481, 0.5583, 0.0596], ["H", "2a", 0.27, 0.343, 0.2571], ["H", "2a", 0.2659, 0.8949, 0.3293], ["H", "2a", 0.2786, 0.682, 0.6125], ["H", "2a", 0.3559, 0.2694, 0.0544], ["H", "2a", 0.4424, 0.298, 0.7724], ["H", "2a", 0.5116, 0.4882, 0.4823], ["N", "2a", 0.1729, 0.9345, 0.8131], ["N", "2a", 0.3676, 0.8664, 0.8034], ["S", "2a", 0.0491, 0.1177, 0.5697]], "relaxed_in": "r²SCAN+rVV10", "before_relaxation": {"source": "a measured one from the Crystallography Open Database", "space_group": "P2_1", "cell": {"a": 6.454, "b": 7.273, "c": 10.408, "beta": 105.81}, "sites": [["C", "2a", 0.006, 0, 0.002], ["C", "2a", 0.0069, 0.978, 0.6993], ["C", "2a", 0.0487, 0.9841, 0.1379], ["C", "2a", 0.1663, 0.9374, 0.9452], ["C", "2a", 0.204, 0.4318, 0.3267], ["C", "2a", 0.2096, 0.6101, 0.5117], ["C", "2a", 0.2437, 0.91, 0.2171], ["C", "2a", 0.3274, 0.5114, 0.4486], ["C", "2a", 0.363, 0.8652, 0.0211], ["C", "2a", 0.4008, 0.8521, 0.1608], ["C", "2a", 0.4769, 0.8214, 0.9257], ["H", "2a", 0.0564, 0.5244, 0.8198], ["H", "2a", 0.1253, 0.5507, 0.0509], ["H", "2a", 0.262, 0.3559, 0.2708], ["H", "2a", 0.2663, 0.9001, 0.3109], ["H", "2a", 0.2671, 0.6694, 0.5952], ["H", "2a", 0.3827, 0.2697, 0.0521], ["H", "2a", 0.4673, 0.3041, 0.7852], ["H", "2a", 0.4787, 0.496, 0.4819], ["N", "2a", 0.1725, 0.9328, 0.8134], ["N", "2a", 0.3641, 0.8614, 0.8023], ["S", "2a", 0.0584, 0.1166, 0.5764]]}}, "values": {"formation_energy_eV_per_atom": 0.08, "energy_above_hull_meV_per_atom": 269, "cohesive_energy_eV_per_atom": 5.2, "band_gap_eV": 2.98, "gap_is_direct": true, "least_direct_gap_eV": 2.98, "density_g_per_cm3": 1.49, "volume_Å3_per_atom": 10.14, "magnetic_order": "none", "covalent_groups_of_non_metals_per_formula_unit": {"C11H8N2S": 1}, "dimensions_of_bonding": 0, "is_polar": true, "nearest_neighbours_Å": {"C–H": 1.08, "C–N": 1.32, "C–C": 1.37, "N–N": 1.37, "C–S": 1.72}, "neighbours": {"C1, C3, C5, C7, C8 and C10": "1 H at 1.08 to 1.09 Å and 2 C at 1.37 to 1.41 Å (C–C–C 112 to 122°)", "C2": "1 C at 1.37 Å, 1 N at 1.39 Å (C–C–N 126°) and 1 S at 1.73 Å", "C4": "1 N at 1.37 Å and 2 C at 1.39 and 1.41 Å", "C6": "1 H at 1.08 Å, 1 C at 1.37 Å and 1 S at 1.72 Å (C–C–S 112°)", "C9": "3 C (1 at 1.40, 1 at 1.41 and 1 at 1.42 Å)", "C11": "1 H at 1.08 Å, 1 N at 1.32 Å and 1 C at 1.42 Å (N–C–C 112°)", "H1, H2, H3, H4, H5, H6, H7 and H8": "1 C at 1.08 to 1.09 Å", "N1": "1 N at 1.37 Å and 2 C at 1.37 and 1.39 Å", "N2": "1 C at 1.32 Å and 1 N at 1.37 Å (C–N–N 106°)", "S": "2 C at 1.72 and 1.73 Å (91° apart)"}, "lowest_mixture_of_other_formulas": [{"formula": "(NH4)2S", "space_group": "Fm-3m", "share_of_atoms": 0.5, "formation_energy_eV_per_atom": -0.377, "structure_is_from": "OQMD"}, {"formula": "C", "share_of_atoms": 0.5}], "energy_above_that_mixture_meV_per_atom": 269}, "measured": ["Measured at 150 K: a = 6.454 Å, b = 7.273 Å, c = 10.408 Å and β = 105.81° (Nagaradja et al., Organic & biomolecular chemistry, 2014; COD 7153624). The relaxed volume is 5.1% smaller. In the measured cell, the relaxed fractional coordinates put every atom but H within 0.08 Å of its measured place, and every H within 0.22 Å. A measured place of H is often rough, above all where it was found with X-rays, which hardly see H and put it too near the atom that it is bonded to.", "Measured: volume 10.68 Å³/atom (150 K, diffraction)."], "notes_on_the_results": {"notes": ["DFT reaches this structure both by itself and after a learned potential has taken the relaxation's first steps. No distortion of lower symmetry was looked for, except any that an order of spins or orbitals brings, so the crystal may be unstable against one.", "Its volume ends 5% smaller than in the measured structure from which it began. The calculation leaves out thermal and zero-point expansion.", "The strongest bonds, judged by their lengths, form separate C₁₁H₈N₂S groups, and the shortest contact between those is H–H at 2.17 Å. Between atoms other than H it is C–N at 3.36 Å.", "No moments survive from a start with parallel spins.", "The band gap is direct, at Γ."]}, "run_times": {"relaxation_and_ground_state": ["The learned potential PET-MAD, first guess at the structure, which DFT may not use (44 atoms): 95 s on 4 vCPUs (AMD EPYC).", "r²SCAN+rVV10 single point, 2 runs (44 atoms, 24 k-points, spin-polarised): 13 to 14 s each on 16 vCPUs (AMD EPYC).", "r²SCAN+rVV10 relaxation, 4 runs (44 atoms): from 16 s (12 k-points, 11 steps) to 33 s (24 k-points, 14 steps) on 16 vCPUs (AMD EPYC), summing to 87 s.", "r²SCAN+rVV10 single point with band energies, 2 runs (44 atoms, 24 k-points): 9 s (bands at 5 k-points) and 19 s (bands at 75 k-points) on 16 vCPUs (AMD EPYC).", "Together these used 44 vCPU-minutes."]}}